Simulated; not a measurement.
{"formula": "CuZnGaSe3", "space_group": "Cm", "property": "surface energy and band edges", "of": {"face": "(0 0 1)", "terminations": ["half a plane of Zn, with Se at 0.40 Å beneath it as cut", "half a plane of Zn, with Se at 1.30 Å beneath it as cut"]}, "method": {"name": "r²SCAN on a slab", "program": "dft"}, "notes": ["The cut leaves half of one plane on each side, and a face that ends in a whole plane can have very different values.", "The cut breaks 7.7 Zn–Se (2.43 to 2.49 Å) and 3.8 Cu–Se (2.43 Å) bonds per nm², for the two new faces together.", "The slab's two sides differ, so its energy and stress are their means, and any pair of numbers is in the order of the terminations.", "The slab is bare and stoichiometric. A learned potential (PET-OMat) chose its cut.", "The remaining notes are on the crystal's structure and ground state.", "r²SCAN puts Cu's and Ag's filled d levels too high, so such a compound's gap is typically 0.6 to 1.1 eV too narrow, and can close."], "caution": "Some of these results are doubtful; see the notes after them.", "structure": {"cell": {"a": 13.153, "b": 3.971, "c": 5.63, "beta": 115.33}, "sites": [["Cu", "2a", 0, 0, 0], ["Zn", "2a", 0.3358, 0, 0.3422], ["Ga", "2a", 0.6635, 0, 0.6838], ["Se", "2a", 0.1636, 0, 0.4212], ["Se", "2a", 0.4996, 0, 0.763], ["Se", "2a", 0.8347, 0, 0.0857]], "relaxed_in": "r²SCAN", "starting_structure": "a calculated one from the Materials Project", "slab": {"atoms": 48, "thickness_A": 20.4, "surface_cell": {"a": 6.87, "b": 7.94, "gamma": 106.8}}}, "values": {"mean_surface_energy_J_per_m2": null, "ionisation_energy_eV": null, "electron_affinity_eV": null}, "ground_state": {"method": "r²SCAN", "program": "dft", "energy_above_hull_meV_per_atom": 15, "magnetic_order": "none"}, "notes_on_the_results": {"notes": ["As cut, the slab seems to have an electric field inside, from a polar cut or from charge that passes between its sides, and it wasn't relaxed. Another termination of this face needn't have one. Such a field tilts a slab's levels, and makes its energy depend on its thickness. So its figures are unreliable, and none is given as a value."], "on_the_method": {"known_error": "None applies, since it gives no value."}}, "run_times": {"this_property": ["The learned potential PET-OMat, first guess at the structure, which DFT may not use (6 atoms): 8 s on 4 vCPUs (Intel Xeon).", "The learned potential PET-OMat, screening and relaxations of candidate slabs, 5 runs (at most 128 atoms): from 33 s (1 face) to 3.1 min (15 faces) on 16 vCPUs, summing to 6.0 min.", "r²SCAN relaxation in a fixed cell (36 atoms, 8 k-points, cell with vacuum, 4 steps): 4 s on one H100 GPU.", "r²SCAN relaxation in a fixed cell (54 atoms, 8 k-points, cell with vacuum, 5 steps): 95 s on 16 vCPUs (AMD EPYC).", "r²SCAN single point, 18 runs: from 15 s (12 atoms, 140 k-points) to 4.7 min (48 atoms, 56 k-points, cell with vacuum) on 16 vCPUs, summing to 28 min.", "r²SCAN single point, 6 runs: from 19 s (6 atoms, 255 k-points) to 2.4 min (6 atoms, 1,540 k-points) on 4 vCPUs, summing to 5.1 min.", "r²SCAN single point with band energies (54 atoms, 15 k-points, bands at 22 k-points, cell with vacuum): 2.7 min on 16 vCPUs (AMD EPYC).", "r²SCAN single point with band energies, 2 runs (6 atoms, 135 k-points, bands at 1 k-point): 11 to 12 s each on 4 vCPUs (AMD EPYC).", "HSE06 single point with band energies (6 atoms, 135 k-points, bands at 3 k-points): 32 s on 16 vCPUs (AMD EPYC).", "HSE06 single point (36 atoms, 6 k-points, cell with vacuum): 21 min on 16 vCPUs (AMD EPYC).", "Together these used 16 vCPU-hours and 4 s of an H100.", "These runs were for 7 cuts of its faces together."]}}